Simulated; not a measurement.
{"formula": "Ca3SiO5", "space_group": "Cm", "property": "band gap", "method": {"name": "HSE06, without phonons or spin–orbit coupling, but for the values that name the coupling", "program": "dft", "known_error": "In our tests on crystals other than halides to which it gave 4 to 6 eV, HSE06 missed 14 measured band gaps by 0.4 eV on average, nearly always too narrow, and 28 edges of absorption by as much, either way."}, "values": {"band_gap_eV": 5.47, "gap_type": "direct", "valence_top_at": "Γ", "conduction_bottom_at": "Γ", "least_direct_gap_eV": 5.47, "band_gap_with_spin_orbit_eV": 5.47}, "structure": {"cell": {"a": 12.198, "b": 7.082, "c": 9.198, "beta": 116.02}, "sites": [["Ca", "2a", 0, 0, 0], ["Ca", "2a", 0.146, 0, 0.614], ["Ca", "2a", 0.4157, 0, 0.352], ["Ca", "4b", 0.1794, 0.2476, 0.3079], ["Ca", "4b", 0.2067, 0.2384, 0.9472], ["Ca", "4b", 0.4219, 0.261, 0.6595], ["Si", "2a", 0.4699, 0, -0.0006], ["Si", "2a", 0.6903, 0, 0.6613], ["Si", "2a", 0.8934, 0, 0.2941], ["O", "2a", 0.0223, 0, 0.2754], ["O", "2a", 0.0526, 0, 0.7849], ["O", "2a", 0.2143, 0, 0.1543], ["O", "2a", 0.2956, 0, 0.5224], ["O", "2a", 0.3206, 0, 0.9004], ["O", "2a", 0.5227, 0, 0.1982], ["O", "2a", 0.7483, 0, 0.5312], ["O", "2a", 0.7667, 0, 0.1289], ["O", "2a", 0.7996, 0, 0.8441], ["O", "4b", 0.0202, 0.3113, 0.9476], ["O", "4b", 0.1077, 0.3141, 0.6426], ["O", "4b", 0.3893, 0.3111, 0.3924]], "relaxed_in": "r²SCAN", "starting_structure": "a calculated one from the Alexandria database"}, "ground_state": {"method": "r²SCAN", "program": "dft", "energy_above_hull_meV_per_atom": 56, "band_gap_eV": 4.49, "magnetic_order": "none"}, "notes_on_the_results": {"notes": ["Spin–orbit coupling doesn't change the gap in r²SCAN on this structure, and so is taken not to change HSE06's.", "The remaining notes are on the crystal's structure and ground state.", "Another structure of this formula, one from the Materials Project in space group P-1, lies 40 meV per atom below the crystal."]}, "run_times": {"this_property": ["HSE06 single point with band energies (27 atoms, 16 k-points, bands at 3 k-points): 28 s on 16 vCPUs (AMD EPYC).", "r²SCAN+SOC single point with band energies (27 atoms, 30 k-points, with a search for the band edges over many further k-points): 2.0 min on 16 vCPUs (AMD EPYC).", "Together these used 40 vCPU-minutes.", "Of these, the runs added for a study of the band edges with spin–orbit coupling (methods run: r²SCAN+SOC) used 32 vCPU-minutes.", "A calculation may also rest on runs that weren't added for it."]}}